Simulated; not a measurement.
{"series": "The step along [0001] between (10-10) terraces, on the (6-1-50) faces of hcp crystals", "what_changes": "the crystal", "about": "These values are gathered from the members' own records, and the series may have further members that aren't given here. A pair of members is compared in the methods that have both. The methods disagree on it if two put it in opposite orders, each by more than any stated margin, and it's otherwise too close to tell if one is within that margin. Signs are counted likewise. A percentage is null where the mean size is within the margin. Agreement between methods doesn't show that they're right.", "quantities": [{"quantity": "the step's energy, in meV/Å, with its lowest ending", "methods_and_checks": [{"for": ["Co"], "about": "Single points in VASP on PBEsol's structures, each stretched to the method's own bulk lattice, at 0 K and with no reconstruction. The slabs are about 18 Å thick, with 0.3 eV of smearing. The method missed our check against 13 measured step energies: r²SCAN+rVV10 was within 20% on Cu, Ag, Pt and Pb, but far off on TiN(111) and Nb(110). Its dipoles were 28% and 76% under two measured ones. For cobalt, r²SCAN+rVV10 may be unreliable. Unlike PBEsol, RPBE and the LDA, it puts the fcc crystal below the hcp one in our runs, and its energies of steps on fcc Co(100) are 53 to 71% above PBEsol's."}, {"for": ["Ru"], "about": "Single points in VASP on PBEsol's structures, each stretched to the method's own bulk lattice, at 0 K and with no reconstruction. The slabs are about 18 Å thick, with 0.3 eV of smearing. The method missed our check against 13 measured step energies: r²SCAN+rVV10 was within 20% on Cu, Ag, Pt and Pb, but far off on TiN(111) and Nb(110). Its dipoles were 28% and 76% under two measured ones."}], "members": [{"member": "Co", "r²SCAN+rVV10": 123.8, "PBEsol": 159.1, "RPBE": 119.4, "LDA": 178.8}, {"member": "Ru", "note": "Of the first ending: In r²SCAN+rVV10, spin lowers the thinner slab by 173 meV for each period of step, so that method's values, which are without spin, aren't of its lowest state. The other methods weren't tried with spin. Of the second ending: In r²SCAN+rVV10, spin lowers the thinner slab by 79 meV for each period of step, so that method's values, which are without spin, aren't of its lowest state. The other methods weren't tried with spin.", "r²SCAN+rVV10": 260.4, "PBEsol": 256.4, "RPBE": 211.6, "LDA": 268.4}], "agreement": {"margin": 3.0, "all methods": {"on_each_member's_sign": {"agree": 2, "disagree": 0}, "on_each_pair's_order": {"agree": 1, "disagree": 0}}, "PBEsol against r²SCAN+rVV10": {"on_each_member's_sign": {"agree": 2, "disagree": 0}, "on_each_pair's_order": {"agree": 1, "disagree": 0}, "mean_difference": 15.6, "mean_absolute_difference_as_percent_of_the_mean_size": 10.2, "mean_absolute_difference_in_changes_between_members_as_percent_of_their_mean_size": 28.8}, "RPBE against r²SCAN+rVV10": {"on_each_member's_sign": {"agree": 2, "disagree": 0}, "on_each_pair's_order": {"agree": 1, "disagree": 0}, "mean_difference": -26.6, "mean_absolute_difference_as_percent_of_the_mean_size": 13.8, "mean_absolute_difference_in_changes_between_members_as_percent_of_their_mean_size": 32.5}, "LDA against r²SCAN+rVV10": {"on_each_member's_sign": {"agree": 2, "disagree": 0}, "on_each_pair's_order": {"agree": 1, "disagree": 0}, "mean_difference": 31.5, "mean_absolute_difference_as_percent_of_the_mean_size": 16.4, "mean_absolute_difference_in_changes_between_members_as_percent_of_their_mean_size": 34.4}}}, {"quantity": "the step's dipole, in debye for each period, with its lowest ending", "methods_and_checks": [{"for": ["Co"], "about": "Single points in VASP on PBEsol's structures, each stretched to the method's own bulk lattice, at 0 K and with no reconstruction. The slabs are about 18 Å thick, with 0.3 eV of smearing. The method missed our check against 13 measured step energies: r²SCAN+rVV10 was within 20% on Cu, Ag, Pt and Pb, but far off on TiN(111) and Nb(110). Its dipoles were 28% and 76% under two measured ones. For cobalt, r²SCAN+rVV10 may be unreliable. Unlike PBEsol, RPBE and the LDA, it puts the fcc crystal below the hcp one in our runs, and its energies of steps on fcc Co(100) are 53 to 71% above PBEsol's."}, {"for": ["Ru"], "about": "Single points in VASP on PBEsol's structures, each stretched to the method's own bulk lattice, at 0 K and with no reconstruction. The slabs are about 18 Å thick, with 0.3 eV of smearing. The method missed our check against 13 measured step energies: r²SCAN+rVV10 was within 20% on Cu, Ag, Pt and Pb, but far off on TiN(111) and Nb(110). Its dipoles were 28% and 76% under two measured ones."}], "members": [{"member": "Co", "PBEsol": 0.19, "RPBE": 0.173, "LDA": 0.183}, {"member": "Ru", "note": "Of the first ending: In r²SCAN+rVV10, spin lowers the thinner slab by 173 meV for each period of step, so that method's values, which are without spin, aren't of its lowest state. The other methods weren't tried with spin. Of the second ending: In r²SCAN+rVV10, spin lowers the thinner slab by 79 meV for each period of step, so that method's values, which are without spin, aren't of its lowest state. The other methods weren't tried with spin.", "r²SCAN+rVV10": 0.455, "PBEsol": 0.228, "RPBE": 0.398, "LDA": 0.225}], "agreement": {"margin": 0.02, "all methods": {"on_each_member's_sign": {"agree": 2, "disagree": 0}, "on_each_pair's_order": {"agree": 1, "disagree": 0}}, "RPBE against PBEsol": {"on_each_member's_sign": {"agree": 2, "disagree": 0}, "on_each_pair's_order": {"agree": 1, "disagree": 0}, "mean_difference": 0.0765, "mean_absolute_difference_as_percent_of_the_mean_size": 44.7, "mean_absolute_difference_in_changes_between_members_as_percent_of_their_mean_size": 492.1}, "LDA against PBEsol": {"on_each_member's_sign": {"agree": 2, "disagree": 0}, "on_each_pair's_order": {"agree": 1, "disagree": 0}, "mean_difference": -0.005, "mean_absolute_difference_as_percent_of_the_mean_size": 2.4, "mean_absolute_difference_in_changes_between_members_as_percent_of_their_mean_size": 10.5}}}]}